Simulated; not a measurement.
{"formula": "NbVS4", "space_group": "Cmm2", "property": "Bader charges", "method": {"name": "r²SCAN+rVV10, with Bader's analysis of the density", "program": "our DFT code", "known_error": "In our tests on over 100 crystals, our DFT code's and VASP's mean charges of an element differed by 0.01 e in the median, and by about 0.3 e at most, in perchlorates, where our DFT code's match a calculation with all the electrons."}, "notes": ["A Bader charge is not an oxidation state: in a salt it's usually smaller, and in an alloy it also counts how the atoms share the space.", "Our own script averages the atoms' charges, and gives any maximum of the density on a bond between two like atoms of a non-metal or metalloid to those atoms.", "The remaining notes are on the crystal's structure and ground state.", "Without a U, the gap in r²SCAN+rVV10 of a compound with moments on an open d shell can be several times too narrow.", "r²SCAN+rVV10 can choose the wrong magnetic order, or give one to a crystal that really has none."], "caution": "The crystal's structure or ground state is in some doubt; see the notes after the results.", "structure": {"cell": {"a": 3.28, "b": 12.338, "c": 5.639}, "sites": [["Nb", "2a", 0, 0, 0], ["V", "2b", 0, 0.5, 0.5026], ["S", "4e", 0, 0.1222, 0.6604], ["S", "4e", 0, 0.3754, 0.1777]], "relaxed_in": "r²SCAN+rVV10", "starting_structure": "a calculated one from the Open Quantum Materials Database"}, "values": {"mean_charges_e": {"Nb": 1.81, "V": 1.48, "S": -0.82}, "mean_basin_volumes_Å3": {"Nb": 12.1, "V": 9.3, "S": 23.2}}, "ground_state": {"method": "r²SCAN+rVV10", "program": "our DFT code", "energy_above_hull_meV_per_atom": 43, "magnetic_order": "antiferromagnetic"}, "notes_on_the_results": {"notes": ["The remaining notes are on the crystal's structure and ground state.", "The crystal's relaxation moved far from the starting structure."]}, "run_times": {"this_property": ["Our DFT code, r²SCAN+rVV10 single point with Bader charges (12 atoms, 375 k-points, spin-polarised): 28 s on 16 vCPUs (AMD EPYC)."]}}